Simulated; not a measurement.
{"formula": "MgAg4Sb2", "space_group": "R-3m", "property": "Mössbauer parameters", "of": {"nucleus": "121Sb"}, "method": {"name": "r²SCAN", "program": "dft", "known_error": "In our tests its isomer shifts missed 16 measured ones by 0.5 mm/s on average, and its quadrupole couplings missed 83 measured ones of various elements, three of them Sb's, by 10% in the median."}, "notes": ["The parameters are for atoms at rest. Velocities are for the γ ray of 37.13 keV. The coupling is eQVzz, for the ground level's tabulated quadrupole moment Q of −543 mb (Stone, IAEA, INDC(NDS)-0833, 2021).", "The isomer shift is against InSb, from the density at the nucleus by a straight line that is fitted to the measured shifts of 16 sites. In our tests that line put InSb itself at +0.47 mm/s, and not at zero. How well it ranks similar crystals hasn't been tested.", "Spin–orbit coupling is left out, which can move the gradients at and beside Sb. In our tests it moved some heavy elements' by next to nothing, and Bi's in Bi₂Se₃ by over half."], "caution": "Some of these results are doubtful; see the notes after them.", "structure": {"cell": {"a": 4.707, "c": 22.99}, "sites": [["Mg", "3a", 0, 0, 0], ["Ag", "6c", 0, 0, 0.1434], ["Ag", "6c", 0, 0, 0.4366], ["Sb", "6c", 0, 0, 0.2686]], "relaxed_in": "r²SCAN", "starting_structure": "a guess, made by putting other elements into another crystal's structure, and relaxing or resizing it with learned potentials"}, "values": {"sites": {"Sb": {"isomer_shift_mm_per_s": -0.6, "quadrupole_coupling_mm_per_s": -2.73, "Vzz_1e21_V_per_m2": 6.22, "asymmetry": 0, "Vzz_axis": "along c (towards a neighbouring Ag)"}}}, "ground_state": {"method": "r²SCAN", "program": "dft", "energy_above_hull_meV_per_atom": 87, "magnetic_order": "none"}, "notes_on_the_results": {"notes": ["At Sb, a coarser mesh of k-points changes the quadrupole coupling by 0.23 mm/s.", "By Löwdin's projections, Sb's valence shell holds 1.82 s and 4.26 p electrons, of which the p orbital along the axis of Vzz holds 1.35 electrons, and the two across it 1.45 each on average. These counts move charge from anions to cations, so they compare only between sites with like neighbours, and to about 0.03 electron. In our tests an imbalance of under 0.2 electron followed the gradient poorly. In a few test crystals an s electron was worth about −19 mm/s of shift, and a p electron +1."]}, "run_times": {"this_property": ["r²SCAN single point with electric field gradients (7 atoms, 2,916 k-points): 13 s on 16 vCPUs (AMD EPYC).", "r²SCAN single point with electric field gradients (7 atoms, 1,372 k-points): 28 s on 4 vCPUs (AMD EPYC).", "r²SCAN single point (7 atoms, 784 k-points): 23 s on 4 vCPUs (AMD EPYC).", "Together these used 6.9 vCPU-minutes."]}}